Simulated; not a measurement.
{"formula": "FeRh4Al5", "space_group": "P4/mmm", "property": "magnetocrystalline anisotropy and orbital moments", "method": {"name": "r²SCAN with spin–orbit coupling, in the projected form, by second variation, summed by tetrahedra", "program": "dft", "known_error": "On 20 ferromagnetic metals in our tests, given their measured structures and orders, it had the measured easy direction for 16 and the anisotropy constant within a factor of two for 10, but another order can reverse its sign. r²SCAN has no unique form for spins that can tilt. On 60 random magnets with small cells, in the DFT code but with smearing, older PAW data and coarser k-meshes, the spin–orbit part in its multicollinear form, which we trust less, differed from the projected form's by a median of 21%, and had the other sign for 6. In the projected form, second variation came within 10% of self-consistent runs for 56 of the 58 of those that had both."}, "notes": ["In the calculated order, spins are opposed in all of the Fe–Fe pairs at 2.95 Å and in none at 4.17 Å. The real crystal's pattern can be another.", "The anisotropy is for 0 K, and includes the dipolar energy. We haven't tested the orbital moments against measurements.", "An element's sites are numbered as they come in the structure.", "The remaining notes are on the crystal's structure and ground state.", "r²SCAN puts the magnetic metals Cr, Fe and Co too low in energy beside many of their compounds, so one that has been made can seem unstable, most of all where that element is among its competing phases."], "caution": "The crystal's structure or ground state is in some doubt; see the notes after the results.", "values": {"anisotropy_constant_MJ_per_m3": 0.017, "anisotropy_energy_meV_per_magnetic_atom": 0.014, "easy_axis": "c", "direction_is_clear_of_the_k_point_error": true, "orbital_moments_μB": {"spins along c": {"Fe": 0.017, "Rh1": 0.001}, "spins along a": {"Fe": 0.015, "Rh1": 0.002}}}, "structure": {"cell": {"a": 2.952, "c": 14.735}, "sites": [["Fe", "1a", 0, 0, 0], ["Rh", "2g", 0, 0, 0.1962], ["Rh", "2g", 0, 0, 0.3987], ["Al", "1d", 0.5, 0.5, 0.5], ["Al", "2h", 0.5, 0.5, 0.0898], ["Al", "2h", 0.5, 0.5, 0.295]], "relaxed_in": "r²SCAN", "starting_structure": "a calculated one from the Open Quantum Materials Database"}, "ground_state": {"method": "r²SCAN", "program": "dft", "energy_above_hull_meV_per_atom": 10, "magnetic_order": "antiferromagnetic", "kind_of_order_is_decided_in_this_method": false}, "notes_on_the_results": {"notes": ["Spin–orbit coupling is added to the collinear state by second variation. In r²SCAN the spin moments within atomic spheres are Fe ±0.59 μB.", "The easy axis is c. Spins at right angles to it, along a, cost 0.0137 meV per magnetic atom more, so K = 0.0171 MJ/m³, to within about 0.0021 from the k-points and how they are summed.", "In meV per magnetic atom, the energy along a less that along c is made of +0.0142 from spin–orbit coupling in second variation with smearing, −0.0017 from removing the smearing and +0.0012 from the dipolar fields between the atoms (without a sample's shape). Half the change in each element's spin–orbit energy is Fe +0.0125, Rh +0.0014, Al +0.0003. That splits what two elements cause together equally between them, and would add up to the first part if second order were exact.", "Orbital moments are means over a site's atoms, projected on orthogonalised (Löwdin) atomic orbitals, in second variation, and positive where parallel to the atom's spin.", "The dipolar part is summed over the spin density of the run without spin–orbit coupling. It leaves out each atom's field on itself, taking an atom to be all the points that lie nearest to it. With touching spheres as the atoms, it would be +0.0010 meV per magnetic atom, in place of +0.0012.", "In its projected form, r²SCAN sees the spin density only along the direction that is being tested, so a tilt of the spins away from that direction has no exchange field.", "The moments in this calculation differ from the ground state's by up to 0.19 μB, so it may be in another electronic state, with another anisotropy.", "The finest k-mesh has 1,944 points. The directions' energies are summed on it by tetrahedra, which have no smearing but converge more slowly with the k-mesh. The density, the spin and orbital moments and the elements' shares have a Gaussian smearing of 0.1 eV. The PAW data and the cutoff, of 561 eV, are the defaults of the DFT code.", "The remaining notes are on the crystal's structure and ground state.", "The magnetic order is undecided, since the lowest states are too close to rank with confidence. DFT often gives a metal weak moments that the real one lacks, so this one's may not be real."]}, "run_times": {"this_property": ["r²SCAN single point (20 atoms, 243 k-points, spin-polarised): 22 s on 4 vCPUs (Intel Xeon).", "NumPy and SciPy, dipolar sum over the spin density: 8 s on 4 vCPUs (Intel Xeon).", "r²SCAN single point with force-theorem magnetic anisotropy, continued from the converged state (20 atoms, 243 k-points, 1,944-point k-mesh for the non-self-consistent bands, spin-polarised): 6.2 min on 4 vCPUs (Intel Xeon).", "Together these used 27 vCPU-minutes."]}}